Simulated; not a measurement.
{"formula": "Sr3TiNb2O9", "space_group": "P-3m1", "property": "plasma frequency and Fermi velocity", "method": {"name": "r²SCAN+U (U = 1.4 eV on Ti)", "program": "The DFT code and BoltzTraP2 26.3.1", "known_error": "In our tests on 28 metals, its plasma frequencies missed the measured ones by 13% in the median and were mostly too high, most of all in the magnets Fe and FeSn, at 1.7 and 2.6 times the measured."}, "notes": ["BoltzTraP2 interpolated the bands from 6569 irreducible k-points. The sums over the Fermi surface are at 300 K, without spin–orbit coupling. The plasma frequency is Drude's, unscreened. All electrons are taken to have one mean free path λ, which isn't calculated. Correlations that make electrons heavier are left out.", "These figures depend on the U, and this method can leave a real Mott insulator metallic.", "These are the figures of the magnetic order that is given, and can change much with that order.", "The remaining notes are on the crystal's structure and ground state.", "r²SCAN+U can choose the wrong magnetic order, or give one to a crystal that really has none."], "caution": "The crystal's structure or ground state is in some doubt; see the notes after the results.", "values": {"plasma_frequency_eV": 3.9, "rms_fermi_velocity_1e5_m_per_s": 5.67, "resistivity_times_mean_free_path_1e-16_ohm_m2": 18.6, "lowest_plasma_frequency_eV": 3.84, "highest_plasma_frequency_eV": 3.93, "resistivity_times_mean_free_path_along_best_axis_1e-16_ohm_m2": 18.4, "resistivity_times_mean_free_path_along_worst_axis_1e-16_ohm_m2": 19.0, "spin_polarisation_of_current_percent": 5}, "structure": {"cell": {"a": 5.652, "c": 6.928}, "sites": [["Sr", "1a", 0, 0, 0], ["Sr", "2d", "1/3", "2/3", 0.3384], ["Ti", "1b", 0, 0, 0.5], ["Nb", "2d", "1/3", "2/3", 0.8286], ["O", "3e", 0.5, 0, 0], ["O", "6i", 0.1654, 0.8346, 0.6648]], "relaxed_in": "r²SCAN+U (U = 1.4 eV on Ti)", "starting_structure": "a calculated one from the Alexandria database"}, "ground_state": {"method": "r²SCAN+U", "program": "dft", "energy_above_hull_meV_per_atom": 2, "magnetic_order": "ferromagnetic", "kind_of_order_is_decided_in_this_method": false}, "notes_on_the_results": {"notes": ["The plasma frequency is 3.93 eV in the ab plane and 3.84 along c, with a root mean square of 3.90.", "The resistivity times λ is 18.4 × 10⁻¹⁶ Ω m² in the ab plane and 19.0 along c, with a harmonic mean of 18.6.", "The mean plasma frequency is 2.83 eV for the majority spin and 2.68 eV for the minority spin, which add in squares. In these sums the two spins have 0.12 and 0.11 states per eV and atom, with root-mean-square velocities of 5.77 and 5.57 × 10⁵ m/s. With one relaxation time, the current's spin polarisation is 5%, in favour of the majority spin.", "The remaining notes are on the crystal's structure and ground state.", "The magnetic order is undecided, since the lowest states are too close to rank with confidence.", "The ground state's Fermi level lies about 0.9 eV above a gap of about 2.8 eV, with 2 electrons between them for every 15 atoms.", "The crystal comes out as a metal with its U, which suits insulators: a U favours moments, and an order of charges or orbitals that would open a gap can be missed."]}, "run_times": {"this_property": ["r²SCAN+U single point with band energies, 17 runs (15 atoms, 486 k-points, spin-polarised): from 17 s (bands at 55 k-points) to 81 s (bands at 1,095 k-points) on 16 vCPUs (AMD EPYC), summing to 15 min.", "BoltzTraP2, band interpolation and Boltzmann transport, 5 runs (15 atoms): from 5 s (12 bands, 336 irreducible k-points) to 33 s (12 bands, 2,206 irreducible k-points) on 4 vCPUs, summing to 66 s.", "BoltzTraP2, band interpolation and Boltzmann transport (15 atoms, 12 bands, 6,569 irreducible k-points): 2.6 min on 32 vCPUs (AMD EPYC).", "Together these used 5.6 vCPU-hours."]}}